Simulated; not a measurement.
{"formula": "Sc4NSe2S", "space_group": "P2/m", "property": "plasma frequency and Fermi velocity", "method": {"name": "r²SCAN", "program": "The DFT code and BoltzTraP2 26.3.1", "known_error": "In our tests on 28 metals, its plasma frequencies missed the measured ones by 13% in the median and were mostly too high, most of all in the magnets Fe and FeSn, at 1.7 and 2.6 times the measured."}, "notes": ["BoltzTraP2 interpolated the bands from 410 irreducible k-points. The sums over the Fermi surface are at 300 K, without spin–orbit coupling. The plasma frequency is Drude's, unscreened. All electrons are taken to have one mean free path λ, which isn't calculated. Correlations that make electrons heavier are left out."], "values": {"plasma_frequency_eV": 2.93, "rms_fermi_velocity_1e5_m_per_s": 3.81, "resistivity_times_mean_free_path_1e-16_ohm_m2": 23.4, "lowest_plasma_frequency_eV": 1.87, "highest_plasma_frequency_eV": 3.34, "resistivity_times_mean_free_path_along_best_axis_1e-16_ohm_m2": 18.0, "resistivity_times_mean_free_path_along_worst_axis_1e-16_ohm_m2": 50.2}, "structure": {"cell": {"a": 6.301, "b": 3.584, "c": 6.467, "beta": 108.63}, "sites": [["Sc", "2m", 0.2301, 0, 0.794], ["Sc", "2n", 0.2089, 0.5, 0.1998], ["N", "1a", 0, 0, 0], ["Se", "1f", 0, 0.5, 0.5], ["Se", "1g", 0.5, 0, 0.5], ["S", "1e", 0.5, 0.5, 0]], "relaxed_in": "r²SCAN", "starting_structure": "a calculated one from the Alexandria database"}, "ground_state": {"method": "r²SCAN", "program": "dft", "energy_above_hull_meV_per_atom": 101, "magnetic_order": "none"}, "notes_on_the_results": {"notes": ["The plasma frequency is 3.34 eV along b, 3.33 at 2° from a and 1.87 at 2° from the normal to the ab plane, with a root mean square of 2.93. On their own k-mesh, these sums have 0.39 states per eV and atom at the Fermi level.", "The resistivity times λ is 18.0 × 10⁻¹⁶ Ω m² along b, 18.9 along a and 50.2 normal to the ab plane, with a harmonic mean of 23.4."]}, "run_times": {"this_property": ["r²SCAN single point with band energies, 3 runs (8 atoms, 336 k-points): from 7 s (bands at 410 k-points) to 12 s (bands at 320 k-points) on 16 vCPUs (AMD EPYC), summing to 27 s.", "BoltzTraP2, band interpolation and Boltzmann transport, 2 runs (8 atoms, 4 bands): 4 s (160 irreducible k-points) and 4 s (410 irreducible k-points) on 4 vCPUs (AMD EPYC).", "Together these used 7.7 vCPU-minutes."]}}